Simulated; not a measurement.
{"formula": "CaAg3Ga2", "space_group": "Cmmm", "property": "optical response and colour of a metal", "method": {"name": "r²SCAN", "program": "dft", "known_error": "In our tests on 21 metals, its reflectance near 633 nm missed the measured one by 4 percentage points in the median, but by 19 to 28 in copper, TiN and AuAl₂, and in an earlier test by 38 in VN."}, "notes": ["The spectrum is that of independent particles, without local fields or spin–orbit coupling. The free electrons' damping isn't calculated, but taken as 0.1 eV. The transitions between bands are smeared by 0.1 eV, and their lifetimes, which would smooth peaks and dips, are left out.", "A reflectance is a flat surface's at normal incidence, and the colour is that of its mirror reflection in daylight. They and ε are means over polarisations. The film is free-standing and has that mean ε, and the sunlight is AM1.5G. The sphere is far smaller than the wavelength, and a value for a range is a mean over photon energy.", "r²SCAN puts the filled d bands of Ag too high, so any transitions from them begin too low, in a true metal by some tenths of an eV.", "The lowest plasmon is taken as the first energy at which ε₁ rises through zero with an ε₂ under 2, or under 5 if that zero is sharp. The strongest peak of energy loss can lie far higher. Over 8 eV ε₁ often grazes zero, so the plasmon can be many eV wide, and another zero could have counted. Its energy hasn't been tested against measurement."], "structure": {"cell": {"a": 5.321, "b": 9.716, "c": 4.521}, "sites": [["Ca", "2a", 0, 0, 0], ["Ag", "2c", 0.5, 0, 0.5], ["Ag", "4i", 0, 0.3223, 0], ["Ga", "4f", 0.25, 0.25, 0.5]], "relaxed_in": "r²SCAN", "starting_structure": "a calculated one, made by putting other elements into a structure from the Materials Project or the Crystallography Open Database and relaxing it with the learned potential PET-OMat"}, "values": {"unscreened_plasma_energy_of_free_electrons_eV": 6.07, "least_unscreened_plasma_energy_over_polarisations_eV": 5.13, "polarisation_of_plasmon_and_onset": "along c", "lowest_plasmon_eV": 10.66, "interband_onset_eV": null, "reflectance_percent": {"450 nm": 60, "550 nm": 59, "633 nm": 64, "650 nm": 64}, "permittivity_at_633_nm": {"ε1": -8.9, "ε2": 13}, "interband_ε2": {"0.5 eV": 57, "0.75 eV": 41, "1 eV": 32, "1.25 eV": 21, "1.5 eV": 15, "2 eV": 13, "3 eV": 8.8, "5 eV": 4.7}, "plasmonic_quality_−ε1/ε2_at_633_nm": 0.67, "colour_CIELAB": {"L*": 82, "a*": 4, "b*": 0, "C*": 4}, "sunlight_absorbed_by_an_opaque_piece_percent": 30, "daylight_through_a_10_nm_film_percent": 32, "width_of_hyperbolic_range_eV": 0.0, "absorption_of_a_small_sphere_in_water_um2_per_um3": {"400 to 700 nm": 20, "700 to 1350 nm": 4.6}, "mean_interband_ε2_from_800_to_2500_nm": 32}, "ground_state": {"method": "r²SCAN", "program": "dft", "energy_above_hull_meV_per_atom": 47, "magnetic_order": "none"}, "notes_on_the_results": {"notes": ["The free electrons' plasma energy is 6.07 eV (6.5 along a, 5.1 along b and 6.5 along c). The plasmon is given for light polarised along c, where the crystal conducts best. With the transitions between bands, the lowest plasmon lies at 10.66 eV, where that polarisation's ε₁ rises through zero and ε₂, with the free electrons' part, is 1.1.", "For light polarised along c, the ε₂ of the transitions between bands is already over 1 at 0.3 eV, the lowest energy that is looked at, so no onset is given. A clear window, in which it stays under 1 just above the plasmon, is looked for only where the plasmon lies under 5 eV.", "At 633 nm, by axis, ε is −18 + 13i along a, −6.3 + 9.4i along b and −2.5 + 17i along c. Depending on the polarisation, it reflects 78% along a, 59% along b and 54% along c, a contrast of 23 points by the unrounded values.", "The absorption of a small sphere of it in water has no strong, clear peak between 0.5 and 5 eV, but rises to 105 μm² per μm³ by 5 eV. The sphere's plasmon needs ε₁ near −3.5 and a small ε₂."]}, "run_times": {"this_property": ["r²SCAN single point with independent-particle optics (6 atoms, 504 k-points, 40 empty bands, k·p interpolation between the k-points): 13 min on 4 vCPUs (AMD EPYC)."]}}